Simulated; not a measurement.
{"formula": "NbRuSi", "space_group": "Pnma", "property": "electric field gradients and quadrupole couplings", "method": {"name": "r²SCAN", "program": "dft", "known_error": "In our tests on 74 crystals, 83 quadrupole couplings of various elements lay typically 10% from the measured ones, and within 25% four times in five, though small ones can be far off."}, "notes": ["The gradients are for atoms at rest. Vzz is the tensor's principal value of largest size. A coupling is the size of eQVzz/h, for the isotope's tabulated quadrupole moment Q (Stone, IAEA, INDC(NDS)-0833, 2021)."], "caution": "Some of these results are doubtful; see the notes after them.", "structure": {"cell": {"a": 6.345, "b": 3.843, "c": 7.255}, "sites": [["Nb", "4c", 0.0194, 0.25, 0.183], ["Ru", "4c", 0.1509, 0.25, 0.5635], ["Si", "4c", 0.2751, 0.25, 0.8791]], "relaxed_in": "r²SCAN", "starting_structure": "a calculated one from the Open Quantum Materials Database"}, "values": {"sites": {"Nb": {"Vzz_1e21_V_per_m2": 3.98, "asymmetry": 0.77, "Vzz_axis": "along b", "isotope": "93Nb", "quadrupole_coupling_size_MHz": 30.8, "highest_NQR_line_MHz": 4.88}, "Ru": {"Vzz_1e21_V_per_m2": 1.49, "asymmetry": 0.03, "isotope": "101Ru", "quadrupole_coupling_size_MHz": 16.5, "highest_NQR_line_MHz": 4.96}, "Si": {"Vzz_1e21_V_per_m2": 1.14, "asymmetry": 0.02}}}, "ground_state": {"method": "r²SCAN", "program": "dft", "energy_above_hull_meV_per_atom": 0, "magnetic_order": "none"}, "notes_on_the_results": {"notes": ["By Löwdin's projections, Nb's d orbitals hold 4.23 electrons, and dxy + dx²−y² − (dxz + dyz)/2 − dz² is +0.09, with z along the axis of Vzz. These counts move charge from anions to cations, so they compare only between sites with like neighbours, and to about 0.03 electron. A positive imbalance makes Vzz more positive, but uneven p orbitals, which aren't counted, often outweigh it.", "At Ru and Si, a coarser mesh of k-points may change the gradient by up to a quarter, or by 0.04 × 10²¹ V/m² where it is small."]}, "run_times": {"this_property": ["r²SCAN single point with electric field gradients (12 atoms, 1,008 k-points): 12 s on 16 vCPUs (AMD EPYC).", "r²SCAN single point with electric field gradients (12 atoms, 500 k-points): 20 s on 4 vCPUs (AMD EPYC).", "r²SCAN single point (12 atoms, 500 k-points): 38 s on 4 vCPUs (AMD EPYC).", "Together these used 7.1 vCPU-minutes."]}}